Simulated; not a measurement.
{"formula": "Cu3Al", "space_group": "Pm-3m", "property": "thermal expansion", "method": {"name": "the quasi-harmonic approximation to first order (Grüneisen's relation), by finite displacements in r²SCAN", "program": "The DFT code for the forces and stresses, with our own scripts for the phonons and their sums", "known_error": "In our test of r²SCAN on 24 metals, mostly elements, the mean coefficient near 300 K was typically 10% from the measured one, and nine in ten were within 27%."}, "notes": ["The phonons are frozen waves at 2 special wavevectors, in supercells of up to 16 atoms, with the crystal pulled and pushed by up to 0.8%.", "The modes and the stiffness are kept as at 0 K, so above 300 K a real crystal's coefficient usually rises further than these do.", "The full quasi-harmonic approximation, which lets the crystal soften as it swells, is no surer than the first order. Here the full approximation takes each frequency as a straight line in the strain. In our test on seven cubic crystals, a fifth to a third of its rise over the first-order value came from that simplification.", "In our test, a finer set of wavevectors typically moved the Grüneisen parameter of a group of modes by under 0.1, but by up to 0.4, and its mean frequency by up to 6%.", "The listed modes are at the volume of 0 K, and their Grüneisen parameters are for pressure from all sides. A single mode's is less sure than a group's, above all at a low frequency.", "Left out are defects, melting and other changes of phase, and any anharmonicity beyond the modes' shift with strain.", "In our test the first-order coefficient in plain r²SCAN was 15% too low for Ti, and 11% for Cu.", "A mean coefficient is over the directions, and at one temperature unless a range is named. The bulk moduli are Reuss's bound. Those at 0 and 300 K are the static lattice's at those temperatures' volumes, so they have only the softening that comes from swelling. The modes are grouped by frequency, and their Grüneisen parameters are weighted by heat capacity. Those, the thermal pressures and any compliances are at the volume of 0 K with zero-point motion, and the mean coefficient is the thermal pressure over three times the modulus there.", "Wavevectors q are in the reciprocal axes of the conventional cell."], "caution": "Some of these results are doubtful; see the notes after them.", "structure": {"cell": {"a": 3.642}, "sites": [["Cu", "3c", 0, 0.5, 0.5], ["Al", "1a", 0, 0, 0]], "relaxed_in": "r²SCAN", "starting_structure": "an ordered model of a disordered alloy, made by putting other elements into a structure from the Materials Project or the Crystallography Open Database and relaxing it with the learned potential PET-OMat"}, "values": {"mean_linear_expansion_at_300_K_1e-6_per_K": 14.6, "mean_linear_expansion_by_temperature_1e-6_per_K": {"100 K": 9.1, "200 K": 13.4, "300 K": 14.6, "400 K": 15.1, "500 K": 15.4, "700 K": 15.6, "1000 K": 15.7, "1300 K": null}, "mean_linear_expansion_from_300_to_1000_K_1e-6_per_K": 15.4, "fully_quasi_harmonic_expansion_at_300_K_1e-6_per_K": 15.9, "mean_gruneisen_parameter_at_300_K": 2.02, "mean_frequency_by_third_of_the_modes_cm-1": {"lowest": 117, "middle": 166, "highest": 274}, "gruneisen_parameter_by_third_of_the_modes": {"lowest": 1.9, "middle": 2.1, "highest": 2.1}, "part_of_mean_expansion_by_third_of_the_modes_1e-6_per_K": {"lowest": 4.8, "middle": 5.3, "highest": 4.6}, "thermal_pressure_at_300_K_MPa_per_K": 6.5, "zero_point_swelling_percent_of_volume": 0.63, "volume_at_300_K_Å3_per_atom": 12.26, "density_at_300_K_g_per_cm3": 7.37, "static_bulk_modulus_GPa": 151, "bulk_modulus_at_0_K_GPa": 147, "bulk_modulus_at_300_K_GPa": 142, "heat_capacity_at_constant_pressure_at_300_K_J_per_K_mol_atoms": 24.0, "specific_heat_at_300_K_J_per_g_K": 0.441, "electrons_part_of_heat_capacity_J_per_K_mol_atoms": 0.2, "calculated_wavevectors": [{"at": "q = (1/4, 1/4, 0)", "percent_of_zone": 50.0, "modes_as_cm-1_and_gruneisen_parameter": [[60, 1.4], [100, 2.1], [147, 2.1], [148, 2.0], [163, 2.2], [167, 2.2], [170, 2.06], [189, 2.26], [208, 2.31], [288, 1.95], [290, 1.9], [300, 1.92]]}, {"at": "q = (1/2, 1/4, 1/4)", "percent_of_zone": 50.0, "modes_as_cm-1_and_gruneisen_parameter": [[108, 2.2], [120, 1.8], [128, 1.8], [129, 1.8], [144, 2.0], [148, 2.0], [163, 2.2], [185, 2.2], [217, 2.42], [292, 1.93], [298, 2.03], [300, 1.95]]}]}, "measured": ["Measured on Cu3Al (phase not stated): heat capacity 96.4 J/(mol K), or 24.1 J/(K·mol of atoms) (298 K).", "Measured on Cu3Al (phase not stated): heat capacity 96.4 J/(mol K) (298 K).", "Measured on Cu3Al (phase not stated): heat capacity 97.24 J/(mol K) (290 to 373 K, mean over 17-100 C)."], "ground_state": {"method": "r²SCAN", "program": "dft", "energy_above_hull_meV_per_atom": 11, "magnetic_order": "none"}, "notes_on_the_results": {"notes": ["The wavevectors were chosen by the learned potentials PET-OMAD and PET-MAD, which give 18.7 and 15.4 × 10⁻⁶/K for the mean coefficient, on structures that the potentials relaxed and DFT didn't. In our tests such a set typically missed a denser one's mean coefficient by 1%, and one time in ten by 4%.", "By 1300 K its mean length has changed by over 1.7%, beyond which this first-order theory isn't trusted. At face value, and if the crystal stays solid, its mean coefficient is 15.8 × 10⁻⁶/K at 1300 K, which isn't counted as a result.", "No mode at these wavevectors has a negative Grüneisen parameter.", "In DFT the crystal has no imaginary mode at the wavevectors that were calculated for these numbers, near the volume that zero-point motion gives it. The electrons are smeared by 0.25 eV, which can hide an instability that comes from states near the Fermi level. The crystal is stable throughout the zone in the learned potentials PET-OMAD, PET-MAD and PET-OMat, on structures that the potentials relaxed and DFT didn't.", "A separate calculation of its harmonic spectrum, by frozen waves, found no imaginary mode at its own wavevectors.", "The remaining notes are on the crystal's structure and ground state.", "The crystal lies 11 meV per atom above another structure of this formula, one from the Materials Project in space group Pmmn."]}, "run_times": {"this_property": ["The learned potential PET-OMAD, relaxation, and quasi-harmonic phonons in supercells (4-atom unit cell): 42 s on 4 vCPUs (AMD EPYC).", "The learned potential PET-MAD, relaxation, and quasi-harmonic phonons in supercells (4-atom unit cell): 73 s on 4 vCPUs (AMD EPYC).", "The learned potential PET-OMat, relaxation, and quasi-harmonic phonons in supercells (4-atom unit cell): 43 s on 4 vCPUs (AMD EPYC).", "r²SCAN single point, 6 runs (4 atoms, 2,916 k-points): 7 to 11 s each on 4 vCPUs (AMD EPYC), summing to 58 s.", "r²SCAN single point, 8 runs (16 atoms): from 13 s (140 k-points) to 34 s (160 k-points) on 16 vCPUs (AMD EPYC), summing to 2.6 min.", "Together these used 56 vCPU-minutes."]}}